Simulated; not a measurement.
{"film": "amorphous La₂O₃", "guest": "Hf", "method": "Plane-wave PAW DFT in our DFT code, at Γ, in fixed periodic cells with one added atom of the guest. Many starts were proposed by a learned potential, and r²SCAN found every structure here, with a cutoff of 330 eV, coarse grids and a held total spin. Energies are single points at those structures, with a free spin and the program's search for lower electronic states, in r²SCAN, r²SCAN+rVV10 and PBEsol at 570 eV, and in HSE06 and DD-PBE0 at 510 eV. (The cutoffs are smooth, and the program's warnings quote their upper ends, 10% higher.) Another method may prefer another site, spin or path than r²SCAN's. DD-PBE0 is PBE0 with 1/ε∞ of exact exchange, here 0.24. A full shell with a wide gap was tested for a magnetic state only in r²SCAN. There is no spin–orbit coupling, and no thermal or zero-point term. A cell's highest filled and lowest empty Kohn–Sham levels are given where they lie at the guest, shifted for its images, which can put them outside the gap.", "cells": "The film is modelled by 6 periodic cells, with no surface, which were chosen from 9 for a low energy and a wide gap. First the learned potential PET-MAD-S 1.6 quenched them from the melt at a median rate of about 400 K/ps, with springs to keep hot anions from pairing. r²SCAN, in an earlier build of our DFT code, then aged each by keeping whichever of over 100 local disturbances lowered it, and r²SCAN+rVV10 relaxed it to zero stress. This record uses 2 of them. Cell 2 is left out, as its film partly crystallised during the searches.", "check_against_measurements": "We found no measured energy of solution or charge level to check these against. Ten ions' bonds in silica, two silicate glasses and As₂Se₃ were a mean of 3.7% from those in X-ray absorption, and mostly too long, which missed our mark of 3%. The measured ions have compensating charges nearby, which these lack, and six are in a glass of another composition.", "known_errors": "Cells scatter by a median 0.14 eV, and in 10 trials another seed's first search moved the stablest energy by a mean of 0.15 eV (each about 6% of a typical one), and at worst by 0.65 eV. In cells four times as large, 9 energies at charge +1 moved by a mean of 0.02 eV (about 1%), 16 at +2 by 0.10 eV (2%), and 10 at higher charges by 0.25 eV (5%), and at worst by 0.53 eV. About a tenth of charged sites have a potential that is centred away from the guest, and can be further off. VASP's r²SCAN, at the same structures, differed from 21 energies of solution by a mean of 0.04 eV (1.5%). A search twice as hard found a site over 0.1 eV lower for 16 of 81 charges, and ended that much higher for 3. Real films have rarer and deeper sites, and other defects, than a few small cells do, and their density may differ.", "film_alone": {"atoms_in_a_cell": {"La": 42, "O": 63}, "density_g_per_cm3": 6.2, "r²SCAN_permittivity_at_Γ_as_a_median_of_three_cells": {"static": 26.45, "optical": 4.24}, "gap_at_Γ_eV": {"r²SCAN": 3.77, "r²SCAN+rVV10": 3.68, "PBEsol": 3.3, "HSE06": 4.79, "DD-PBE0": 5.44}}, "definitions": "An energy of solution is that of moving one atom from its own crystal (hcp Hf, relaxed in each semilocal method on a dense mesh), or from the vacuum, to the lowest site found in a cell. Any electrons go to or from the middle of that method's gap. A real contact sets another Fermi level, and each eV higher adds the charge × 1 eV, so a negative energy needn't mean that the metal dissolves. A charge is the whole cell's, and needn't be the guest's oxidation state. Its images are corrected by Kumagai and Oba's scheme. Charges from 0 to +4 were tried. A learned potential relaxed over 100 starts in a cell, in its voids and its bonds, and at each charge r²SCAN relaxed the lowest few and some others. In cell 3 r²SCAN also started from low sites found there for Mo and Pt. The guest replaces no atom, so a slow reaction with the film could end lower. A charge has values only if r²SCAN leaves no loose electron, hole or spin in the film in at least half of the cells, though the film's own bonds may take up or give a pair of electrons. A level under 0 or over the gap lies in a band. Two of the film's atoms count as bonded up to 0.33 Å over their covalent radii's sum, unless both are Si, Ge, B or P and they share two or more N, O or C neighbours. A bond is listed as broken or made only if their distance also changes by over 0.5 Å, and a metal's contacts with metals, Si or Ge aren't listed.", "stablest_charge_at_mid-gap": {"r²SCAN": "+4", "r²SCAN+rVV10": "+4", "PBEsol": "+4", "HSE06": "+4", "DD-PBE0": "+4"}, "its_mean_energy_of_solution_eV": {"from_its_crystal": {"r²SCAN": -5.51, "r²SCAN+rVV10": -5.87, "PBEsol": -5.08}, "from_the_free_atom": {"r²SCAN": -11.87, "r²SCAN+rVV10": -12.55, "PBEsol": -12.14, "HSE06": -12.16, "DD-PBE0": -12.21}}, "references'_moments_μB": {"the_free_atom": 2.0}, "methods_agree_on": {"the_sign_from_its_crystal": true, "the_sign_from_the_free_atom": true}, "by_charge": {"+4": {"mean_from_its_crystal_eV": {"r²SCAN": -5.51, "r²SCAN+rVV10": -5.87, "PBEsol": -5.08}, "mean_from_the_free_atom_eV": {"r²SCAN": -11.87, "r²SCAN+rVV10": -12.55, "PBEsol": -12.14, "HSE06": -12.16, "DD-PBE0": -12.21}, "r²SCAN_lowest_sites": {"cell 1": {"from_its_crystal_eV": -5.39, "charge_correction_in_that_eV": 0.88, "film's_bonds_changed": {"broken": {"La–O": 37}, "made": {"La–O": 30}}, "neighbours_Å": "O 2.08, O 2.10, O 2.10, O 2.12, O 2.12, O 2.12", "guest's_Bader_charge_e": 2.62, "cell's_moment_μB": 0, "atoms_within_3.6_Å_of_the_guest_xyz": "O 1.27 1.26 -1.06; O -0.21 1.56 1.38; O 0.13 -1.31 -1.64; O -1.96 0.43 -0.68; O 1.53 -1.02 1.06; O -1.21 -1.35 1.11; La -2.25 0.34 2.39; La 3.31 0.43 0.06; La -1.86 -0.29 -2.98; La 1.66 -3.10 -0.44; La -2.78 -2.18 -0.42"}, "cell 3": {"from_its_crystal_eV": -5.63, "charge_correction_in_that_eV": 0.69, "film's_bonds_changed": {"broken": {"La–O": 22}, "made": {"La–O": 22}}, "neighbours_Å": "O 1.99, O 2.02, O 2.03, O 2.03, O 2.12", "guest's_Bader_charge_e": 2.56, "cell's_moment_μB": 0, "atoms_within_3.6_Å_of_the_guest_xyz": "O -0.79 -1.79 0.39; O 1.89 0.70 0.19; O -1.48 0.92 -1.04; O -0.52 1.05 1.66; O 0.68 -0.99 -1.75; La -2.51 -1.19 -1.67; O 0.10 3.33 -0.63; La 1.37 2.76 1.47; La 3.08 -1.01 -1.14; La -1.95 2.89 0.51"}}}}, "charges_with_no_value": {"0": "In r²SCAN an electron lies in the film, away from the guest, in most or all of the cells.", "+1": "In r²SCAN an electron lies in the film, away from the guest, in most or all of the cells.", "+2": "In r²SCAN an electron lies in the film, away from the guest, in most or all of the cells.", "+3": "In r²SCAN an electron lies in the film, away from the guest, in most or all of the cells."}, "doubts": ["Some of these results are doubtful; see the notes after them."], "notes_on_the_results": {"doubts": ["At charge +4 in cell 1, the film ends 0.31 eV lower in r²SCAN once the guest is taken out again, and that gain isn't counted."]}, "run_times": ["the guest's starting places, by geometry alone, 2 runs: 4 to 5 s each on 4 vCPUs (AMD EPYC 9755).", "relaxations with a learned potential, and not DFT, 20 runs (106 atoms): 4 to 21 s each on one shared H100.", "relaxations at each charge, in r²SCAN at the searches' cutoff, in our DFT code, 2 runs (106 atoms): 134 to 136 s each on one H100.", "relaxations at each charge, in r²SCAN at the searches' cutoff, in our DFT code, 2 runs (106 atoms): 2 to 449 s each on 4 vCPUs (AMD EPYC 9755).", "single points in r²SCAN, then r²SCAN+rVV10, then PBEsol, with the search for lower states, in our DFT code, 4 runs (105 to 106 atoms): 85 to 339 s each on 8 vCPUs (AMD EPYC, AMD EPYC 9755).", "single points in HSE06, then DD-PBE0, with the search for lower states, in our DFT code, 2 runs (105 atoms): 14 to 15 s each on one H200.", "relaxations of the film with the guest taken out, in r²SCAN at the searches' cutoff, in our DFT code, 3 runs (105 atoms): 313 to 807 s each on 4 vCPUs (AMD EPYC 9755).", "single points in r²SCAN, with the search for lower states, in our DFT code, 3 runs (105 atoms): 101 to 189 s each on 8 vCPUs (AMD EPYC 9755).", "single points in HSE06, then DD-PBE0, with the search for lower states, in our DFT code, 2 runs (106 atoms): 18 to 20 s each on one H100.", "the free atom in r²SCAN, in our DFT code (1 atoms): 132 s on 8 vCPUs (AMD EPYC).", "the free atom in r²SCAN+rVV10, in our DFT code (1 atoms): 177 s on 8 vCPUs (AMD EPYC).", "the free atom in PBEsol, in our DFT code (1 atoms): 54 s on 8 vCPUs (AMD EPYC).", "the free atom in HSE06, in our DFT code (1 atoms): 108 s on 8 vCPUs (AMD EPYC).", "the free atom in DD-PBE0, in our DFT code (1 atoms): 217 s on 8 vCPUs (Intel Xeon).", "the guest's own crystal, relaxed in r²SCAN, in our DFT code (2 atoms): 23 s on 8 vCPUs (AMD EPYC).", "the guest's own crystal, relaxed in r²SCAN+rVV10, in our DFT code (2 atoms): 26 s on 8 vCPUs (AMD EPYC).", "the guest's own crystal, relaxed in PBEsol, in our DFT code (2 atoms): 13 s on 8 vCPUs (AMD EPYC)."]}